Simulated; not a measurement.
{"formula": "ZnS", "space_group": "P3m1", "property": "point defect", "of": {"defect": "S vacancy", "site": ["S", "1a", 0, 0, 0.3442]}, "method": {"name": "r²SCAN supercell at one k-point, searched from several starting structures in PBEsol, corrected for its size, and set against HSE06's band edges", "program": "VASP 6.6.1, with our DFT code for the band edges and the permittivity, and pydefect 0.10.1 for the correction", "known_error": "Seven anion vacancies' levels were 0.6 eV from measured ones on average; formation energies were 0.5 eV off for Schottky and Frenkel pairs, nearly all in halides, and a like calculation of neutral oxygen vacancies was 0.8 eV off."}, "notes": ["The remaining notes are on the crystal's structure and ground state.", "The gap in r²SCAN is typically 20 to 30% too narrow, by our tests."], "caution": "Some of these results are doubtful; see the notes after them.", "values": {"host_band_gap_eV": 3.38, "stable_charges": [2, 0, -2], "further_charges_may_be_stable": true, "transition_levels": [{"charges": "+2/0", "above_valence_band_eV": 1.61, "below_conduction_band_eV": 1.77}, {"charges": "0/-2", "above_valence_band_eV": 2.98, "below_conduction_band_eV": 0.4}], "formation_energy_with_fermi_level_at_valence_band_top_eV": {"+2": -1.23, "+1": 0.83, "0": 2.0, "-1": 4.99, "-2": 7.97}, "formation_energy_with_fermi_level_in_mid_gap_eV": 2.0, "growth_for_these_energies": {"favours_the_defect": "most", "chemical_potentials_from_elements_at_0_K_eV": {"S": -1.96}, "in_equilibrium_with": ["elemental Zn"]}, "opposite_growth": {"chemical_potentials_from_elements_at_0_K_eV": {"S": 0.0}, "in_equilibrium_with": ["elemental S"], "adds_to_formation_energy_eV": 1.96}, "capture_of_a_carrier": {"charge_before": 1, "captures": "hole", "zero_phonon_line_eV": 2.06, "relaxation_energy_eV": 1.11, "mean_phonon_energy_meV": 18, "huang_rhys_factor": 60.2, "classical_barrier_to_nonradiative_capture_eV": 0.2, "emission_peak_if_radiative_eV": 0.95, "emission_width_at_300_K_eV": 0.58}}, "structure": {"cell": {"a": 3.81, "c": 24.91}, "sites": [["Zn", "1a", 0, 0, 0], ["Zn", "1a", 0, 0, 0.2504], ["Zn", "1a", 0, 0, 0.6253], ["Zn", "1b", "1/3", "2/3", 0.1251], ["Zn", "1b", "1/3", "2/3", 0.3755], ["Zn", "1b", "1/3", "2/3", 0.7502], ["Zn", "1c", "2/3", "1/3", 0.5004], ["Zn", "1c", "2/3", "1/3", 0.8751], ["S", "1a", 0, 0, 0.0937], ["S", "1a", 0, 0, 0.3442], ["S", "1a", 0, 0, 0.719], ["S", "1b", "1/3", "2/3", 0.2189], ["S", "1b", "1/3", "2/3", 0.4691], ["S", "1b", "1/3", "2/3", 0.8439], ["S", "1c", "2/3", "1/3", 0.594], ["S", "1c", "2/3", "1/3", 0.9688]], "relaxed_in": "r²SCAN", "starting_structure": "a calculated one from the Materials Project"}, "ground_state": {"method": "r²SCAN", "program": "our DFT code", "energy_above_hull_meV_per_atom": 0, "magnetic_order": "none"}, "notes_on_the_results": {"notes": ["Charges from +2 to −2 were calculated, in a supercell of 112 atoms whose images lie 10.1 Å apart. There, at one mean-value k-point, away from Γ, VASP relaxed 15 defect structures with PBEsol, and then, with r²SCAN, the best at each charge that the defect held. A relaxation stops, often at its first step in the second functional, once it is predicted to gain under 4 meV more in the first or 8 meV in the second, and that gain is counted. One that runs out of steps may have up to 50 meV left. The size correction (after Kumagai and Oba) uses a static permittivity of 8.5 to 8.6 by axis. Of three sites it is on the one that is lowest at a charge of +2, by 0.06 and 0.10 eV in PBEsol. Its other charges were started only there, and on another site its levels may differ. Of the eight sites that S has, only three were calculated.", "Aligned by the mean electrostatic potential, HSE06's valence-band top lies 0.46 eV below r²SCAN's, and its conduction-band bottom 0.20 eV above r²SCAN's, whose gap is 2.72 eV with the supercell's settings. Unless it is said below, a deep level stays put while those edges move, so its depth changes by that edge's shift.", "The level (+2/0) takes more than one electron at once (negative U), and there the charge +1 lies 0.45 eV higher. The level (0/−2) takes more than one electron at once, but there the charge −1 lies 0.00 eV higher, so near that a negative U isn't shown.", "At a charge of +2, its 4 nearest Zn (at first 2.33 Å away) move about 0.6 Å outwards. At a charge of 0, its 4 nearest Zn (at first 2.33 Å away) move by up to 0.5 Å outwards and 0.5 Å inwards. At a charge of −2, its 4 nearest Zn (at first 2.33 Å away) move about 0.5 Å inwards.", "At a charge of +1 the defect can capture a hole from the valence-band top, which frees 2.06 eV. The atoms then move, by 7.5 amu^½ Å in mass-weighted distance, and give 1.11 eV to phonons, so the emission peaks at 0.95 eV. Of that relaxation, 0.07 eV is the correction for the cell's size, mostly for the ions' polarisation beyond it. The motion and its forces are only those within the cell. By the forces that set off that motion, the phonons' mean energy is 18 meV, and so the Huang–Rhys factor is 60. That makes the band 0.34 eV wide at half its height in the cold, and 0.58 eV at 300 K. The two states' parabolas cross 0.20 eV up, which is the classical barrier to capture without light. Any error in HSE06's gap passes into these energies. This capture is at the level (+2/+1), 2.06 eV above the valence-band top and 1.33 eV below the conduction-band bottom. That isn't among the levels above, since the state at a charge of +1 misses being stable by 0.45 eV where it comes nearest. In that state, with one unpaired electron and 44% of the atoms' spin on three Zn, its 4 nearest Zn (at first 2.33 Å away) move by up to 0.4 Å outwards. Stiff modes rule the phonons' mean energy, so the Huang–Rhys factor is a lower bound. In our tests in GaN, this method's emission peaks were 0.15 to 0.9 eV too low.", "With the Fermi level less than 0.61 eV above the valence-band top its energy is below zero, so it would form until it had pushed the Fermi level back.", "HSE06 often makes so wide a gap too narrow, by a few tenths of an eV or, in the widest, by over 2 eV, so levels may lie further from one edge or both than is given, and one just inside the true gap may be missed. The edges' error also passes into the formation energies of charged states, and of those with a shallow or localised carrier.", "Another form of this crystal is 1 meV per atom lower, so this one may be unstable to a distortion that this supercell can't hold."]}, "run_times": {"this_property": ["Our DFT code, r²SCAN single point (16 atoms, 36 k-points): 10 s on 4 vCPUs (AMD EPYC).", "Our DFT code, HSE06 single point (16 atoms, 36 k-points): 42 s on 16 vCPUs (AMD EPYC).", "Our DFT code, r²SCAN single point with band energies (16 atoms, 144 k-points, bands at 4 k-points): 22 s on 4 vCPUs (AMD EPYC).", "Our DFT code, r²SCAN DFPT Γ-point phonons, permittivity and Born charges with their ground state (16 atoms, 98 k-points, further k-points of its own for the field's response): 89 s on 16 vCPUs (AMD EPYC).", "pydefect, finite-size charge corrections, 18 runs: 2 to 3 s each on 4 vCPUs, summing to 46 s.", "Its runs, timed or not, include those on the perfect crystal, and any on an element, but not those behind its hull of competing phases."]}}